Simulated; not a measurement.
{"formula": "CrCm2O6", "space_group": "C2/c", "property": "refractive index and optical absorption", "method": {"name": "r²SCAN by independent particles, moved to HSE06's gap, without excitons, local fields, phonons or spin–orbit coupling", "program": "dft", "known_error": "We have no test on magnets, and in our tests on 54 other crystals with direct gaps over 1.2 eV, it missed the refractive index measured below the gap by 3% on average."}, "notes": ["In a magnet one shift for all transitions is crude, and those within an ion's own shell, which colour many such crystals, are missing. If p, d or f levels of Cm form a band edge, spin–orbit coupling mixes them, which can brighten a weak or forbidden transition, though not one that parity forbids, and can shrink the spread between polarisations. r²SCAN misplaces the f levels of Cm, so the transitions from or to them are unreliable.", "Spin–orbit coupling, which is left out, narrows the band gap by an estimated 0.44 eV, and may move the onsets by as much. A solar cell's efficiency could be far from this one.", "The onsets share the error of HSE06's gap. We have no test on such magnets, and in our tests on four magnetic dioxides of actinides HSE06 missed the measured gap by 0.3 eV on average.", "The remaining notes are on the crystal's structure and ground state.", "Nearly all the compounds of Cm from which the hull is built are copies of like elements' compounds, so a missing competing phase is likelier than usual.", "The gap in r²SCAN is typically 20 to 30% too narrow, by our tests.", "With spin–orbit coupling a gap in r²SCAN is usually too narrow, so it needn't be nearer the real one than the gap without.", "r²SCAN can choose the wrong magnetic order, or give one to a crystal that really has none."], "caution": "The crystal's structure or ground state is in some doubt; see the notes after the results.", "structure": {"cell": {"a": 13.888, "b": 4.357, "c": 8.211, "beta": 107.64}, "sites": [["Cr", "4e", 0, 0.0398, 0.25], ["Cm", "8f", 0.1705, 0.4907, 0.0848], ["O", "8f", 0.0016, 0.2654, 0.4118], ["O", "8f", 0.1011, 0.174, 0.7995], ["O", "8f", 0.2418, 0.0244, 0.6209]], "relaxed_in": "r²SCAN", "starting_structure": "a guess, made by putting other elements into another crystal's structure, with its cell estimated from like compounds, by learned potentials and a fit to DFT's volumes"}, "values": {"refractive_index_at_long_wavelengths": 2.35, "electronic_permittivity": 5.52, "refractive_index_at_589_nm": 2.51, "refractive_index_at_589_nm_by_polarisation": {"at 15° from c": 2.5, "along b": 2.51, "at 32° from a": 2.54}, "birefringence_at_long_wavelengths": 0.025, "birefringence_at_589_nm": 0.037, "abbe_number": null, "onset_of_direct_absorption_at_1_per_μm_eV": 2.64, "onset_above_band_gap_eV": 0.07, "onset_of_direct_absorption_at_10_per_μm_eV": 2.82, "direct_absorption_at_589_nm_per_μm": 0, "efficiency_of_an_ideal_solar_cell_0.5_μm_thick_by_direct_absorption_percent": 9.6}, "ground_state": {"method": "r²SCAN", "program": "dft", "energy_above_hull_meV_per_atom": 0, "magnetic_order": "antiferromagnetic"}, "notes_on_the_results": {"notes": ["Every transition is moved up by 1.21 eV, which makes the least direct gap 2.62 eV, as in HSE06. The band gap in HSE06 is 2.57 eV, and without phonons nothing is absorbed between the two.", "The transition across r²SCAN's least direct gap is weak: its Kane energy 2|p|²/m is 0.06 eV, as a mean over polarisations. That is summed over the 2 transitions within about 0.03 eV of the lowest. The first transition at that point whose mean Kane energy is 1 eV or more lies 2.92 eV higher.", "Some polarisation reaches 1 per μm at 2.62 eV, and at 2.70 eV all of them do, a spread of 0.08 eV. The first polarisation lies nearly perpendicular to the ab plane and the last along b, 90° apart.", "Up to 10 eV, the mean ε₂, smoothed by 0.1 eV, has peaks of 3.3 at 3.1 eV, 5.6 at 4.8 eV, 4.5 at 5.6 eV and 6.1 at 7.8 eV.", "The mean index rises by 0.2303 from 656 to 486 nm, for an Abbe number of 6.6, which doesn't count, since the crystal absorbs at or near those wavelengths.", "Sunlight (AM1.5G) offers 5.4 mA/cm² above the band gap of 2.57 eV, of which a film 500 nm thick on a mirror, with no reflection at its front, absorbs 4.6. With only the radiative loss of a perfect absorber with that gap, a film's efficiency would be 9.6%.", "The remaining notes are on the crystal's structure and ground state.", "The ground state's band edges weren't searched for again with spin–orbit coupling, so its gap with that may be too wide."]}, "run_times": {"this_property": ["HSE06 single point with band energies (36 atoms, 18 k-points, bands at 8 k-points, spin-polarised): 13 min on 32 vCPUs (Intel Xeon).", "r²SCAN single point with independent-particle optics, 2 runs (36 atoms, 100 k-points, spin-polarised): 99 s (1 k-point for the optics, 162 empty bands) and 78 min (220 empty bands, k·p interpolation between the k-points) on 16 vCPUs (Intel Xeon).", "Together these used 28 vCPU-hours."]}}